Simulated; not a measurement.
{"formula": "NaLi2CeSb2", "space_group": "P-3m1", "property": "effective masses", "method": {"name": "r²SCAN without spin–orbit coupling or phonons, as the bare bands' conductivity masses, averaged over each edge's carriers at 300 K", "program": "The DFT code and BoltzTraP2 26.3.1", "known_error": "We have no test on magnets or on bands as narrow as its holes', whose masses depend strongly on the functional, and whose real carriers often hop as small polarons."}, "notes": ["A carrier's mass is the harmonic mean over directions.", "The distance to the next band is the least at one k-point, among the states within 0.1 eV of the edge.", "The masses are averaged over magnetic domains.", "Spin–orbit coupling on its heavy atoms can change the masses markedly.", "The moments are held in their order, which a real crystal may have lost at 300 K. Another order, even of nearly the same energy, can halve or double a heavy mass.", "The remaining notes are on the crystal's structure and ground state.", "r²SCAN leaves the 4f electron of trivalent Ce at the Fermi level, which can make an insulator a metal. A partly filled 4f shell has several states in r²SCAN, and a calculation can end in one that is up to 0.1 eV per atom above the lowest.", "In our tests on intermetallic compounds and pnictides of trivalent Ce, HSE06 narrowed the gap in over a third, and widened it in most others. So the gap in r²SCAN can be too wide as well as too narrow.", "With spin–orbit coupling a gap in r²SCAN is usually too narrow, so it needn't be nearer the real one than the gap without.", "r²SCAN can choose the wrong magnetic order, or give one to a crystal that really has none."], "caution": "Some of these results are doubtful; see the notes after them.", "values": {"electron_mass_mₑ": 0.84, "electron_masses_by_direction_mₑ": {"in the ab plane": 0.74, "along c": 1.2}, "electron_density_of_states_mass_mₑ": 1.4, "effective_density_of_conduction_states_at_300_K_per_cm3": 4.3e+19, "distance_to_the_next_conduction_band_of_its_spin_eV": 0.01, "hole_mass_mₑ": 11, "hole_masses_by_direction_mₑ": {"in the ab plane": 28, "along c": 5.1}, "hole_density_of_states_mass_mₑ": 8.1, "effective_density_of_valence_states_at_300_K_per_cm3": 5.8e+20, "distance_to_the_next_valence_band_of_its_spin_eV": 0.0}, "structure": {"cell": {"a": 4.71, "c": 7.582}, "sites": [["Na", "1a", 0, 0, 0], ["Li", "2d", "1/3", "2/3", 0.1568], ["Ce", "1b", 0, 0, 0.5], ["Sb", "2d", "1/3", "2/3", 0.7479]], "relaxed_in": "r²SCAN", "starting_structure": "a calculated one, made by putting other elements into a structure from the Materials Project or the Crystallography Open Database and relaxing it with the learned potential PET-OMat"}, "ground_state": {"method": "r²SCAN", "program": "dft", "energy_above_hull_meV_per_atom": 0, "magnetic_order": "antiferromagnetic"}, "notes_on_the_results": {"notes": ["The conduction band may be cerium's 4f, which r²SCAN misplaces.", "The magnetic cell is twice as large as the crystal's primitive cell. That folds the bands, so the next band can be the same one, brought from another wavevector."]}, "run_times": {"this_property": ["r²SCAN single point with band energies, 6 runs (12 atoms, 160 k-points, spin-polarised): from 38 s (bands at 60 k-points) to 73 s (bands at 280 k-points) on 16 vCPUs (AMD EPYC), summing to 6.3 min.", "BoltzTraP2, band interpolation and Boltzmann transport (12 atoms, 18 bands, 823 irreducible k-points): 40 s on 4 vCPUs (AMD EPYC).", "Together these used 1.7 vCPU-hours."]}}